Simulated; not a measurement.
{"formula": "Mn2FeGeN", "space_group": "P4/mmm", "property": "electric field gradients and quadrupole couplings", "method": {"name": "r²SCAN", "program": "dft", "known_error": "In our tests on 74 crystals, none a known magnet or with a U, 83 quadrupole couplings lay typically 10% from the measured ones, but small ones can be far off, and in four salts with nearly degenerate d orbitals Fe's Mössbauer splittings were mostly 1.6 to 3 times too large."}, "notes": ["The gradients are for atoms at rest. Vzz is the tensor's principal value of largest size. A coupling is the size of eQVzz/h, for the isotope's tabulated quadrupole moment Q (Stone, IAEA, INDC(NDS)-0833, 2021).", "The remaining notes are on the crystal's structure and ground state.", "r²SCAN can give a metal moments that are too large, or that the real one lacks, and can choose the wrong order.", "r²SCAN's large moments on Mn made several metals' volumes over 5% too large in our tests."], "caution": "Some of these results are doubtful; see the notes after them.", "values": {"sites": {"Mn": {"Vzz_1e21_V_per_m2": -7.27, "asymmetry": 0.45, "Vzz_axis": "at right angles to c (towards a neighbouring N)", "isotope": "55Mn", "quadrupole_coupling_size_MHz": 58.0, "highest_NQR_line_MHz": 16.8}, "Fe": {"Vzz_1e21_V_per_m2": 5.86, "asymmetry": 0.5}, "Ge": {"Vzz_1e21_V_per_m2": 4.1, "asymmetry": 0.43, "isotope": "73Ge", "quadrupole_coupling_size_MHz": 19.4, "highest_NQR_line_MHz": 3.19}, "N": {"Vzz_1e21_V_per_m2": -0.57, "asymmetry": 0.52, "isotope": "14N", "quadrupole_coupling_size_MHz": 0.28, "highest_NQR_line_MHz": 0.247}}}, "structure": {"cell": {"a": 4.014, "c": 3.787}, "sites": [["Mn", "2e", 0, 0.5, 0.5], ["Fe", "1a", 0, 0, 0], ["Ge", "1c", 0.5, 0.5, 0], ["N", "1b", 0, 0, 0.5]], "relaxed_in": "r²SCAN", "starting_structure": "a calculated one from the Alexandria database"}, "ground_state": {"method": "r²SCAN", "program": "dft", "energy_above_hull_meV_per_atom": 90, "magnetic_order": "ferrimagnetic", "kind_of_order_is_decided_in_this_method": false}, "notes_on_the_results": {"notes": ["By Löwdin's projections, Mn's d orbitals hold 5.64 electrons, and dxy + dx²−y² − (dxz + dyz)/2 − dz² is +0.04, with z along the axis of Vzz. These counts move charge from anions to cations, so they compare only between sites with like neighbours, and to about 0.03 electron. A positive imbalance makes Vzz more positive, but uneven p orbitals, which aren't counted, often outweigh it.", "At Fe, Ge and N, a coarser mesh of k-points may change the gradient by up to a quarter, or by 0.04 × 10²¹ V/m² where it is small.", "The gradients are those of the magnetic state, whose order, uneven filling of the orbitals or slight distortion can give a site a gradient or an asymmetry that the structure's symmetry forbids. Where it makes a site's atoms differ, the largest is given. Vzz runs from −7.27 to −5.33 at Mn. An NQR line leaves out the hyperfine field of that order, which would split it.", "The remaining notes are on the crystal's structure and ground state.", "The magnetic order is undecided, since most of the net moment is that of Fe spins, alone or in chains or layers, on which the other spins' couplings largely cancel, and no order was obtained that differs only in that these alternate.", "In its magnetic order, a distortion strains the crystal by up to 0.5%, which is averaged out in the structure that is given."]}, "run_times": {"this_property": ["r²SCAN single point with electric field gradients, 2 runs (5 atoms, spin-polarised): 42 s (2,904 k-points) and 1.9 min (6,300 k-points) on 16 vCPUs (Intel Xeon).", "r²SCAN single point (5 atoms, 1,440 k-points, spin-polarised): 1.7 min on 4 vCPUs (Intel Xeon).", "Together these used 49 vCPU-minutes."]}}